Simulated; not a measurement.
{"formula": "Tb2OS2", "space_group": "P2_1/c", "property": "effective masses", "method": {"name": "r²SCAN without spin–orbit coupling or phonons, as the bare bands' conductivity masses, averaged over each edge's carriers at 300 K", "program": "Our DFT code and BoltzTraP2 26.3.1", "known_error": "We have no test with 4f electrons in the core, and in our tests against HSE06 with spin–orbit coupling, r²SCAN's mean masses were 8% off for the electrons of 12 semiconductors and 13% off for the holes of nine, which were mostly too light."}, "notes": ["A carrier's mass is the harmonic mean over directions.", "The distance to the next band is the least at one k-point, among the states within 0.1 eV of the edge.", "Real 4f levels, which are left out, can lie within the gap, and then take the place of a band edge.", "Coordinates of k are in the reciprocal axes of the conventional cell.", "The remaining notes are on the crystal's structure and ground state.", "Tb is calculated as trivalent, with its 4f electrons held in the core, so their moment and levels are left out. Its PAW file is pslibrary's, regenerated with an added f projector that was set by agreement with VASP.", "Tb's filled 4f level can really lie above the anions' bands, and narrow the gap greatly.", "The gap in r²SCAN is usually too narrow, unless a real 4f level lies inside it."], "caution": "The crystal's structure or ground state is in some doubt; see the notes after the results.", "values": {"electron_mass_mₑ": 2.3, "electron_masses_by_direction_mₑ": {"along b": 1.3, "at 10° from c": 2.2, "at 10° from the normal to the bc plane": 13}, "electron_density_of_states_mass_mₑ": 4.6, "effective_density_of_conduction_states_at_300_K_per_cm3": 2.4e+20, "conduction_bottom_at": "near k = (0.49, 0.32, 0.01)", "distance_to_the_next_conduction_band_eV": 0.0, "hole_mass_mₑ": 1.1, "hole_masses_by_direction_mₑ": {"at 13° from c": 0.5, "at 13° from the normal to the bc plane": 2.6, "along b": 2.7}, "hole_density_of_states_mass_mₑ": 1.3, "effective_density_of_valence_states_at_300_K_per_cm3": 3.9e+19, "valence_top_at": "Γ", "distance_to_the_next_valence_band_eV": 0.12}, "structure": {"cell": {"a": 8.296, "b": 6.925, "c": 6.883, "beta": 99.35}, "sites": [["Tb", "4e", 0.0768, 0.1426, 0.3206], ["Tb", "4e", 0.3616, 0.554, 0.2495], ["O", "4e", 0.1167, 0.0871, 0.6496], ["S", "4e", 0.1796, 0.6355, 0.5737], ["S", "4e", 0.4233, 0.2231, 0.4699]], "relaxed_in": "r²SCAN", "starting_structure": "a calculated one from the Materials Project"}, "ground_state": {"method": "r²SCAN", "program": "our DFT code", "energy_above_hull_meV_per_atom": 6, "magnetic_order_without_4f_moments": "none"}, "notes_on_the_results": {"notes": ["The remaining notes are on the crystal's structure and ground state.", "Learned potentials relaxed some other structures of this formula and put them higher, and DFT didn't calculate them, so one may still be lower."]}, "run_times": {"this_property": ["Our DFT code, r²SCAN single point with band energies, 6 runs (20 atoms, 24 k-points): from 10 s (bands at 44 k-points) to 33 s (bands at 320 k-points) on 16 vCPUs (AMD EPYC), summing to 2.1 min.", "Our DFT code, r²SCAN single point with band energies (20 atoms, 24 k-points, bands at 1 k-point): 13 s on 4 vCPUs (AMD EPYC).", "BoltzTraP2, band interpolation and Boltzmann transport (20 atoms, 6 bands, 795 irreducible k-points): 23 s on 4 vCPUs (AMD EPYC).", "Together these used 36 vCPU-minutes."]}}